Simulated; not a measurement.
{"formula": "BaLa2ScO5", "space_group": "Immm", "property": "plasma frequency and Fermi velocity", "method": {"name": "r²SCAN", "program": "The DFT code and BoltzTraP2 26.3.1", "known_error": "In our tests on 28 metals, its plasma frequencies missed the measured ones by 13% in the median and were mostly too high, most of all in the magnets Fe and FeSn, at 1.7 and 2.6 times the measured."}, "notes": ["BoltzTraP2 interpolated the bands from 249 irreducible k-points. The sums over the Fermi surface are at 300 K, without spin–orbit coupling. The plasma frequency is Drude's, unscreened. All electrons are taken to have one mean free path λ, which isn't calculated. Correlations that make electrons heavier are left out.", "These are the figures of the magnetic order that is given, and can change much with that order.", "The remaining notes are on the crystal's structure and ground state.", "Without a U, r²SCAN can turn an insulating oxide or halide with moments into a metal.", "r²SCAN can give a metal moments that are too large, or that the real one lacks, and can choose the wrong order."], "caution": "Some of these results are doubtful; see the notes after them.", "structure": {"cell": {"a": 4.046, "b": 6.094, "c": 11.81}, "sites": [["Ba", "2a", 0, 0, 0], ["La", "4j", 0.5, 0, 0.2842], ["Sc", "2c", 0.5, 0.5, 0], ["O", "2d", 0.5, 0, 0.5], ["O", "8l", 0, 0.2325, 0.3634]], "relaxed_in": "r²SCAN", "starting_structure": "a calculated one from the Alexandria database"}, "values": {"plasma_frequency_eV": 1.29, "rms_fermi_velocity_1e5_m_per_s": 2.48, "resistivity_times_mean_free_path_1e-16_ohm_m2": 79.3, "lowest_plasma_frequency_eV": 1.04, "highest_plasma_frequency_eV": 1.68, "resistivity_times_mean_free_path_along_best_axis_1e-16_ohm_m2": 53.7, "resistivity_times_mean_free_path_along_worst_axis_1e-16_ohm_m2": 104, "spin_polarisation_of_current_percent": 20}, "ground_state": {"method": "r²SCAN", "program": "dft", "energy_above_hull_meV_per_atom": 58, "magnetic_order": "ferromagnetic", "kind_of_order_is_decided_in_this_method": false}, "notes_on_the_results": {"notes": ["The plasma frequency is 1.68 eV along c, 1.05 along a and 1.04 along b, with a root mean square of 1.29.", "The resistivity times λ is 53.7 × 10⁻¹⁶ Ω m² along c, 104 along b and 104 along a, with a harmonic mean of 79.3.", "The mean plasma frequency is 1.00 eV for the majority spin and 0.81 eV for the minority spin, which add in squares. In these sums the two spins have 0.11 and 0.06 states per eV and atom, with root-mean-square velocities of 2.37 and 2.68 × 10⁵ m/s. With one relaxation time, the current's spin polarisation is 20%, in favour of the majority spin.", "In this method it has few carriers, whose number rests on a slight overlap of the bands, so these figures are only rough.", "The remaining notes are on the crystal's structure and ground state.", "The magnetic order is undecided, since no order with opposed spins was tried."]}, "run_times": {"this_property": ["r²SCAN single point with band energies, 3 runs (9 atoms, 648 k-points, spin-polarised): from 18 s (bands at 93 k-points) to 28 s (bands at 320 k-points) on 16 vCPUs (AMD EPYC), summing to 72 s.", "BoltzTraP2, band interpolation and Boltzmann transport, 2 runs (9 atoms, 3 bands): 3 s (93 irreducible k-points) and 3 s (249 irreducible k-points) on 4 vCPUs (AMD EPYC).", "Together these used 20 vCPU-minutes."]}}